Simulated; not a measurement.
{"subject": "Diffusion of one Rh adatom at an A step (with a square microfacet) of Pt(111)", "series": ["Adatoms at an A step (with a square microfacet) of Pt(111), in which the adatom changes", "Rh adatoms at an A step (with a square microfacet) of metals' close-packed faces, in which the substrate's metal changes"], "substrate": "The cell has Pt₈₀ and one adatom, in 11.08 × 11.42 Å at 90°, and is 24.5 Å high. It was cut from the fcc crystal (a = 3.918 Å in PBEsol), with close-packed rows along x, and its lowest 40 atoms are held. The slab is the vicinal (3 2 2) face, whose straight steps have no kinks and lie only four or five rows apart. The clean slab was relaxed in each semilocal method, also from one random shake, which found nothing lower by over 0.02 eV. No other reconstruction was tried, whatever the real face does.", "method": {"PBEsol": "Plane-wave PAW in the DFT code, with a cutoff of 420 eV (the middle of a smooth one), 3 × 3 k-points centred on Γ, Gaussian smearing of 0.15 eV extrapolated to zero, and a dipole correction. Spin is collinear, with a free moment. Each site and saddle is converged to 0.03 eV/Å on DFT's own forces, and each saddle's DFT curvature along its path is negative or nearly zero, unless a doubt says otherwise. Forces had an SCF tolerance of 1e-6 eV an atom, which is looser than the default. Each energy had the default, and the program's search for lower electronic states. In a magnetic slab that search keeps the order of the slab's moments.", "r²SCAN+rVV10": "Converged in the same way at its own lattice constant (+0.2%), with a cutoff of 570 eV. Its points began at PBEsol's, and it had no search of its own for other sites or paths.", "RPBE": "Converged in the same way at its own lattice constant (+1.9%), with a cutoff of 420 eV. Its points began at PBEsol's, and it had no search of its own for other sites or paths.", "search": "The learned potential PET-MAD-S v1.6.0 and then PET-OMAD-S v1.0.0, corrected to this case's 43 PBEsol points, proposed the structures. From 19 unlike places it found 7 sites and traced 4 paths between sites, and 3 exchanges with one surface atom, of which DFT followed the lowest if it came within about 0.6 eV of the hops. Every energy here is DFT's, but which sites a saddle joins, and the stability of each point in other directions, rest on that corrected potential.", "left_out": "The energies have no zero-point or thermal part, and no spin–orbit coupling. The cell is neutral, and the surface has no defects but those named."}, "known_errors": ["Against 5 measured barriers along steps, r²SCAN+rVV10's median error is 35% (0.27 eV), and against 10 measured Ehrlich–Schwoebel barriers it is 0.15 eV (120% of their mean size), with 0.68 eV the worst. PBEsol's are 39% and 136%, and RPBE's 30% and 98%. Always guessing the median measured value would err by 18% and 0.05 eV (44%), so both miss our marks. It was noticed afterwards that one measured descent probably counts from a trap at the step's brink. Counted so, r²SCAN+rVV10's median error falls to 0.10 eV (85%), which still misses. Real steps have kinks, at which descent can be easier. On flat faces, mostly of metals, r²SCAN+rVV10's barriers have a median error of 26% against 87 measurements, which misses our mark of 20%.", "Against 26 measured adsorption energies of metal atoms, nearly all on metals, r²SCAN+rVV10's median error is 26% (0.53 eV; always guessing the measured median gives 15%), and it binds too strongly in 21. That misses our mark of 10%.", "A harder search from other starts, begun on another potential, was made for 7 random cases of this sort (1 slower one had not ended, and may do worse). It changed none of 27 barriers by over 0.03 eV, and 1 more had a value in only one of the searches. Rearranged structures are only met by chance, and it met one over 0.1 eV below the usual search's lowest in none of those cases.", "In 4 random cases at steps, one more layer with a finer k-mesh and more vacuum changed barriers by a mean of 0.02 eV (4% of their mean size) and at most 0.05 eV, and adsorption energies by a mean of 0.01 eV (1% or less of their mean size) and at most 0.01 eV. It changed one case's Ehrlich–Schwoebel barriers by more, from +0.09 to -0.06 eV by a hop, and from -0.07 to -0.16 by exchange. Wider terraces weren't tried. "], "meanings": "An adsorption energy is from the clean slab and the free atom, and is negative where the atom binds. The terrace's hop runs along the step, between the first and second rows behind the edge's own. A barrier for descending counts from the lowest site at the brink, or from the terrace's if the brink has none. An Ehrlich–Schwoebel barrier is the descent's saddle less that of the terrace's hop. In an exchange the adatom takes the place of an atom of the edge, and pushes it out to the step's foot. Exchange on the terrace and along the foot isn't covered, though on some (100) faces it is the terrace's easier move.", "doubts": ["Some of these results are doubtful; see the notes after them."], "energies_eV": {"barrier for hopping on the terrace": {"PBEsol": 0.206, "r²SCAN+rVV10": 0.184, "RPBE": 0.192}, "barrier for hopping along the step's foot": {"PBEsol": 0.937, "r²SCAN+rVV10": 0.783, "RPBE": 0.778}, "barrier for descending by a hop": {"PBEsol": 0.603, "r²SCAN+rVV10": 0.488, "RPBE": 0.489}, "Ehrlich–Schwoebel barrier, by a hop": {"PBEsol": 0.166, "RPBE": 0.074}, "barrier for descending by exchange": {"PBEsol": 0.213, "r²SCAN+rVV10": 0.26, "RPBE": 0.203}, "Ehrlich–Schwoebel barrier, by exchange": {"PBEsol": -0.224, "RPBE": -0.213}, "energy at the step's foot, from the terrace": {"PBEsol": -1.251}, "adsorption energy at the step's foot": {"PBEsol": -5.927, "r²SCAN+rVV10": -5.209, "RPBE": -4.38}}, "agreement_between_methods": ["The barrier for hopping along the step's foot spans 0.159 eV among these 3 methods, or 19% of their mean size.", "The adsorption energy at the step's foot spans 1.547 eV among these 3 methods, or 30% of their mean size.", "Of descent by a hop and descent by exchange, descent by exchange is lower in PBEsol, r²SCAN+rVV10 and RPBE.", "They agree on the sign of each energy that more than one of them gives."], "rates_per_second": {"about": "At 25, 100, 250 and 400 °C, for crossing one copy of that saddle from the site that its barrier counts from, by transition-state theory with no tunnelling or recrossing. Every method takes PBEsol's prefactors, which treat the adatom alone, on a held slab, as a quantum harmonic oscillator. The prefactors haven't been checked against measurements, and an error of 0.1 eV in a barrier changes a rate 49-fold at 25 °C and 5.6-fold at 400 °C.", "hopping on the terrace": {"prefactor": "2.5e12, 2.5e12, 2.5e12, 2.5e12 (from vibrations of 3.0, 3.4 and 5.9 THz at the site, and 4.3 and 5.7 THz across the saddle)", "PBEsol": "8.2e8, 4.1e9, 2.6e10, 7.1e10", "r²SCAN+rVV10": "1.9e9, 8.1e9, 4.2e10, 1.0e11", "RPBE": "1.4e9, 6.3e9, 3.5e10, 9.0e10", "fastest_over_slowest": "2.4, 2, 1.6, 1.5"}, "hopping along the step's foot": {"prefactor": "5.3e12, 5.3e12, 5.3e12, 5.2e12 (from vibrations of 4.1, 4.1 and 5.3 THz at the site, and 3.0 and 5.7 THz across the saddle)", "PBEsol": "7.7e-4, 1.2e0, 5.0e3, 5.1e5", "r²SCAN+rVV10": "3.1e-1, 1.4e2, 1.5e5, 7.2e6", "RPBE": "3.8e-1, 1.6e2, 1.7e5, 7.9e6", "fastest_over_slowest": "4.9e2, 1.4e2, 34, 16"}, "descending by a hop": {"prefactor": "2.4e12, 2.4e12, 2.4e12, 2.4e12 (from vibrations of 3.1, 3.3 and 5.9 THz at the site, and 4.7 and 5.5 THz across the saddle)", "PBEsol": "1.5e2, 1.7e4, 3.7e6, 7.2e7", "r²SCAN+rVV10": "1.3e4, 6.1e5, 4.7e7, 5.3e8", "RPBE": "1.3e4, 5.9e5, 4.6e7, 5.2e8", "fastest_over_slowest": "88, 36, 13, 7.3"}, "descending by exchange": {"prefactor": "2.5e12, 2.5e12, 2.5e12, 2.5e12 (assumed to be that for hopping on the terrace, so these rates may be tenfold off or more)", "PBEsol": "6.2e8, 3.3e9, 2.2e10, 6.3e10", "r²SCAN+rVV10": "1.0e8, 7.6e8, 7.7e9, 2.8e10", "RPBE": "9.2e8, 4.5e9, 2.7e10, 7.5e10", "fastest_over_slowest": "9.2, 5.9, 3.5, 2.7"}}, "sites_and_saddles_in_PBEsol": {"terrace site": {"nearest_neighbours_A": "2 Pt at 2.48, 1 Pt at 2.50", "distance_beyond_the_edge's_row_A": -3.9, "height_over_the_edge's_row_A": 2.02, "most_displaced_atom_of_the_slab": "Pt, by 0.10 Å", "adatom's_Bader_charge_e": 0.21, "adatom's_Hirshfeld_moment_muB": 0.32, "cell's_moment_muB": 0.62, "change_in_the_work_function_eV": -0.48, "atoms_around_the_adatom_A": "Rh 0.00 0.00 0.00; Pt -1.49 0.35 -1.96; Pt 1.49 0.35 -1.96; Pt 0.00 -2.01 -1.48; Pt 0.00 2.60 -2.40; Pt 2.78 -1.98 -1.53; Pt -2.78 -1.98 -1.53"}, "saddle on the terrace": {"energy_over_the_terrace_site_eV": 0.206, "nearest_neighbours_A": "2 Pt at 2.43, 1 Pt at 2.81, 1 Pt at 2.89", "distance_beyond_the_edge's_row_A": -3.37, "height_over_the_edge's_row_A": 1.93, "most_displaced_atom_of_the_slab": "Pt, by 0.30 Å", "adatom's_Bader_charge_e": 0.21, "adatom's_Hirshfeld_moment_muB": 0.46, "cell's_moment_muB": 0.82, "change_in_the_work_function_eV": -0.46, "adatom's_rough_share_of_the_motion_along_the_path": 0.94, "atoms_around_the_adatom_A": "Rh 0.00 0.00 0.00; Pt -0.84 -1.65 -1.56; Pt 0.80 0.98 -2.07; Pt 2.00 -1.36 -1.43; Pt -2.02 0.79 -1.91; Pt 0.71 -3.76 -1.22; Pt -0.69 3.15 -2.44; Pt 3.50 0.87 -2.00; Pt -3.53 -1.47 -1.55; Pt 0.68 -1.23 -3.89"}, "site at the brink": {"energy_over_the_terrace_site_eV": -0.231, "nearest_neighbours_A": "2 Pt at 2.47, 1 Pt at 2.50", "distance_beyond_the_edge's_row_A": -0.51, "height_over_the_edge's_row_A": 1.89, "most_displaced_atom_of_the_slab": "Pt, by 0.18 Å", "adatom's_Bader_charge_e": 0.17, "adatom's_Hirshfeld_moment_muB": 0.37, "cell's_moment_muB": 0.79, "change_in_the_work_function_eV": -0.51, "atoms_around_the_adatom_A": "Rh 0.00 0.00 0.00; Pt 1.51 -0.99 -1.69; Pt -1.51 -0.99 -1.69; Pt 0.00 1.42 -2.05; Pt -2.78 1.37 -2.08; Pt 2.78 1.37 -2.08; Pt 0.00 -0.84 -3.95"}, "saddle of the descent by a hop": {"energy_over_the_terrace_site_eV": 0.373, "nearest_neighbours_A": "2 Pt at 2.39", "distance_beyond_the_edge's_row_A": 0.99, "height_over_the_edge's_row_A": 1.59, "most_displaced_atom_of_the_slab": "Pt, by 0.26 Å", "adatom's_Bader_charge_e": 0.19, "adatom's_Hirshfeld_moment_muB": 1.0, "cell's_moment_muB": 1.96, "change_in_the_work_function_eV": -0.49, "adatom's_rough_share_of_the_motion_along_the_path": 0.94, "atoms_around_the_adatom_A": "Rh 0.00 0.00 0.00; Pt 1.61 0.57 -1.66; Pt -1.61 0.57 -1.66; Pt 0.00 2.82 -2.06; Pt 1.40 -1.64 -3.28; Pt -1.40 -1.64 -3.28; Pt 0.00 0.67 -3.89"}, "saddle of the descent by exchange": {"energy_over_the_terrace_site_eV": -0.018, "nearest_neighbours_A": "1 Pt at 2.37, 1 Pt at 2.46, 1 Pt at 2.56", "distance_beyond_the_edge's_row_A": -0.47, "height_over_the_edge's_row_A": 1.48, "most_displaced_atom_of_the_slab": "Pt, by 0.98 Å, with its neighbours 1 Rh at 2.37, 1 Pt at 2.51, 1 Pt at 2.53, 1 Pt at 2.62 Å", "adatom's_Bader_charge_e": 0.17, "adatom's_Hirshfeld_moment_muB": 0.0, "change_in_the_work_function_eV": -0.34, "adatom's_rough_share_of_the_motion_along_the_path": 0.35, "atoms_around_the_adatom_A": "Rh 0.00 0.00 0.00; Pt -1.35 -1.50 -1.23; Pt 0.72 1.59 -1.72; Pt 2.08 -0.72 -1.29; Pt -2.07 1.39 -1.64; Pt 0.59 -0.73 -3.49; Pt -3.75 -0.79 -1.29; Pt 3.45 1.57 -1.69"}, "site at the step's foot": {"energy_over_the_terrace_site_eV": -1.251, "nearest_neighbours_A": "2 Pt at 2.54, 2 Pt at 2.61, 1 Pt at 2.71", "distance_beyond_the_edge's_row_A": 2.31, "height_over_the_edge's_row_A": -0.07, "most_displaced_atom_of_the_slab": "Pt, by 0.17 Å", "adatom's_Bader_charge_e": 0.21, "adatom's_Hirshfeld_moment_muB": 0.0, "change_in_the_work_function_eV": -0.18, "atoms_around_the_adatom_A": "Rh 0.00 0.00 0.00; Pt -1.48 -0.02 -2.07; Pt 1.48 -0.02 -2.07; Pt -1.39 2.18 -0.35; Pt 1.39 2.18 -0.35; Pt 0.00 -2.29 -1.46; Pt 0.00 2.34 -2.66; Pt -2.79 -2.35 -1.58; Pt 2.79 -2.35 -1.58"}, "saddle along the step's foot": {"energy_over_the_terrace_site_eV": -0.315, "nearest_neighbours_A": "1 Pt at 2.43, 1 Pt at 2.64, 2 Pt at 2.69", "distance_beyond_the_edge's_row_A": 2.9, "height_over_the_edge's_row_A": -0.11, "most_displaced_atom_of_the_slab": "Pt, by 0.35 Å", "adatom's_Bader_charge_e": 0.23, "adatom's_Hirshfeld_moment_muB": 0.64, "cell's_moment_muB": 1.27, "change_in_the_work_function_eV": -0.21, "adatom's_rough_share_of_the_motion_along_the_path": 0.89, "atoms_around_the_adatom_A": "Rh 0.00 0.00 0.00; Pt 0.00 0.56 -2.36; Pt 0.00 2.60 -0.41; Pt -1.37 -1.75 -1.52; Pt 1.38 -1.74 -1.52; Pt -2.79 0.54 -2.00; Pt 2.79 0.54 -2.00; Pt -2.78 2.76 -0.44; Pt 2.78 2.76 -0.44"}}, "clean_surface": {"work_function_eV": {"PBEsol": 5.7, "r²SCAN+rVV10": 5.69, "RPBE": 5.43}, "largest_Hirshfeld_moment_of_an_atom_muB": {"PBEsol": 0.0, "r²SCAN+rVV10": 0.25, "RPBE": 0.0}}, "free_atom": {"moment_muB": {"PBEsol": 3.0, "r²SCAN+rVV10": 3.0, "RPBE": 3.0}}, "notes_on_the_results": {"doubts": ["The methods give the adatom unlike spins at its lowest site, with 0.0 μB in PBEsol, 1.4 μB in r²SCAN+rVV10 and 0.4 μB in RPBE.", "The clean slab is magnetic in r²SCAN+rVV10 (up to 0.25 μB on an atom), but not in PBEsol and RPBE. That magnetism may be an error of the functional, which its values then carry."]}, "run_times": ["r²SCAN+rVV10 relaxation of a bulk metal in the DFT code (1 atoms): 10 s on 8 vCPUs (AMD EPYC).", "r²SCAN+rVV10 relaxation of a clean slab (80 atoms): 2,640 s on 16 vCPUs (AMD EPYC).", "PBEsol relaxation of a bulk metal in the DFT code (1 atoms): 7 s on 8 vCPUs (AMD EPYC).", "PBEsol relaxation of a clean slab, 2 runs (80 atoms): 131 to 319 s each on 16 vCPUs (AMD EPYC).", "search for sites and paths on the learned potential PET-MAD-S v1.6.0 (81 atoms): 524 s on 8 vCPUs (AMD EPYC).", "PBEsol single points that steer the search in the DFT code, 6 runs (81 atoms): 20 to 25 s each on one H100.", "search for sites and paths on the learned potential PET-OMAD-S v1.0.0, corrected to the DFT points so far, 4 runs (81 atoms): 155 to 317 s each on 8 vCPUs (AMD EPYC, Intel Xeon).", "PBEsol points that settle a minimum, and its search for lower states, in the DFT code, 4 runs (81 atoms): 35 to 79 s each on one H100.", "PBEsol points that settle a saddle, and its search for lower states, in the DFT code, 6 runs (81 atoms): 40 to 55 s each on one H100.", "PBEsol single point of a clean slab, with the search for lower states, in the DFT code (80 atoms): 296 s on 16 vCPUs (AMD EPYC).", "PBEsol states of a free atom in the DFT code (1 atoms): 15 s on 8 vCPUs (AMD EPYC).", "PBEsol single points for the adatom's vibrations in the DFT code, 6 runs (81 atoms): 29 to 48 s each on one H100.", "r²SCAN+rVV10 single point of a clean slab, with the search for lower states, in the DFT code (80 atoms): 978 s on 16 vCPUs (AMD EPYC).", "r²SCAN+rVV10 states of a free atom in the DFT code (1 atoms): 56 s on 8 vCPUs (AMD EPYC).", "r²SCAN+rVV10 points that settle a minimum, and its search for lower states, in the DFT code, 3 runs (81 atoms): 69 to 97 s each on one H100.", "r²SCAN+rVV10 points that settle a saddle, and its search for lower states, in the DFT code, 4 runs (81 atoms): 106 to 144 s each on one H100.", "RPBE relaxation of a bulk metal in the DFT code (1 atoms): 8 s on 8 vCPUs (AMD EPYC).", "RPBE relaxation of a clean slab, 2 runs (80 atoms): 104 to 449 s each on 16 vCPUs (AMD EPYC).", "RPBE single point of a clean slab, with the search for lower states, in the DFT code (80 atoms): 444 s on 16 vCPUs (AMD EPYC).", "RPBE states of a free atom in the DFT code (1 atoms): 13 s on 8 vCPUs (AMD EPYC).", "RPBE points that settle a minimum, and its search for lower states, in the DFT code, 3 runs (81 atoms): 37 to 56 s each on one H100.", "RPBE points that settle a saddle, and its search for lower states, in the DFT code, 4 runs (81 atoms): 37 to 55 s each on one H100."]}